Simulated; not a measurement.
{"formula": "Y3SnTe2", "space_group": "Immm", "property": "Bader charges", "method": {"name": "r²SCAN+rVV10, with Bader's analysis of the density", "program": "our DFT code", "known_error": "In our tests on over 100 crystals, our DFT code's and VASP's mean charges of an element differed by 0.01 e in the median, and by about 0.3 e at most, in perchlorates, where our DFT code's match a calculation with all the electrons."}, "notes": ["A Bader charge is not an oxidation state: in a salt it's usually smaller, and in an alloy it also counts how the atoms share the space.", "Our own script averages the atoms' charges, and gives any maximum of the density on a bond between two like atoms of a non-metal or metalloid to those atoms.", "Electrons between the atoms, as in an electride, count as an atom's unless the density has a maximum there.", "The values leave out spin–orbit coupling."], "structure": {"cell": {"a": 4.378, "b": 6.153, "c": 13.121}, "sites": [["Y", "2a", 0, 0, 0], ["Y", "4i", 0, 0, 0.342], ["Sn", "2d", 0.5, 0, 0.5], ["Te", "4j", 0.5, 0, 0.1693]], "relaxed_in": "r²SCAN+rVV10", "starting_structure": "a calculated one from the Alexandria database"}, "values": {"mean_charges_e": {"Y": 1.68, "Sn": -2.03, "Te": -1.5}, "mean_basin_volumes_Å3": {"Y": 17.2, "Sn": 42.6, "Te": 41.2}}, "ground_state": {"method": "r²SCAN+rVV10", "program": "our DFT code", "energy_above_hull_meV_per_atom": 0, "magnetic_order": "none"}, "run_times": {"this_property": ["Our DFT code, r²SCAN+rVV10 single point with Bader charges (6 atoms, 480 k-points): 20 s on 4 vCPUs (AMD EPYC)."]}}